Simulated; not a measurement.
{"formula": "Zn4MnTe4Se", "space_group": "I-4", "property": "piezoelectric response", "method": {"name": "r²SCAN+rVV10, from the Berry phases and stresses of strained cells, the Born charges and the vibrations at Γ, at 0 K, with those charges from Berry phases, and with the electronic permittivity in PBEsol+U (U = 3.9 eV on Mn), in its magnetic order", "program": "dft", "known_error": "In our tests of r²SCAN on three crystals like wurtzite, d₃₃ was 2 to 20% from the measured one, and a soft crystal's coefficients, or those whose electrons' and atoms' parts largely cancel, can be much further off; none of those tests was on a magnet."}, "notes": ["The coefficients are the independent ones of one domain, in Voigt's notation, with x along a and y in the plane of a and b. e is for a held strain, and d for a free crystal. Both change sign in the inverted crystal.", "The values leave out spin–orbit coupling.", "The remaining notes are on the crystal's structure and ground state.", "Without a U, the gap in r²SCAN+rVV10 of a compound with moments on an open d shell can be several times too narrow.", "With spin–orbit coupling a gap in r²SCAN+rVV10 is usually too narrow, so it needn't be nearer the real one than the gap without.", "r²SCAN+rVV10 can choose the wrong magnetic order, or give one to a crystal that really has none."], "caution": "Some of these results are doubtful; see the notes after them.", "structure": {"cell": {"a": 9.534, "c": 6.04}, "sites": [["Zn", "8g", 0.0953, 0.3108, 0.4849], ["Mn", "2a", 0, 0, 0], ["Te", "8g", 0.1028, 0.7927, 0.7426], ["Se", "2c", 0, 0.5, 0.25]], "relaxed_in": "r²SCAN+rVV10", "starting_structure": "a calculated one, made by putting other elements into a structure from the Materials Project or the Crystallography Open Database and relaxing it with the learned potential PET-OMat"}, "values": {"largest_longitudinal_e_C_per_m2": 0.04, "largest_longitudinal_d_pC_per_N": 0.7, "largest_shear_d_pC_per_N": 1.2, "size_of_hydrostatic_d_pC_per_N": 0.0, "largest_longitudinal_g_mV_m_per_N": 7.2, "largest_thickness_coupling_k2_percent": 0.0, "largest_shear_thickness_coupling_k2_percent": 0.0, "largest_clamped_film_e31f_C_per_m2": 0.04, "largest_harvesting_figure_GPa": 0.01, "e_C_per_m2": {"e14": -0.03, "e15": -0.02, "e31": -0.01, "e36": -0.03}, "d_pC_per_N": {"d14": -1.1, "d15": -0.6, "d31": -0.2, "d36": -1.1}, "elastic_constants_GPa": {"C11": 76.8, "C12": 37.6, "C13": 43.4, "C33": 72.1, "C44": 29.8, "C66": 24.3, "C16": 7.7}}, "ground_state": {"method": "r²SCAN+rVV10", "program": "dft", "energy_above_hull_meV_per_atom": 38, "magnetic_order": "antiferromagnetic"}, "notes_on_the_results": {"notes": ["Those differ slightly, which adds to the error of any difference between the runs, and can by itself fail a check.", "Perturbation theory here doesn't take r²SCAN with spin, so the electronic permittivity, on which k² and g rest in part, is PBEsol+U's. HSE06 gave no electronic permittivity. The response to a field didn't converge with the k-points of our usual mesh, and no finer one was run. So PBEsol stood in for HSE06, with a U of 3.9 eV on Mn. In our tests PBEsol+U's value was 8 to 34% above HSE06's in seven magnets, and 81% in one with a narrow gap, so it doesn't compare well with another crystal's in HSE06.", "The longitudinal e is largest in size along (x, y, z) = (0.70, 0.43, 0.58), at −0.04 C/m². Of that, −0.75 comes from the electrons with the atoms held, and +0.71 from the atoms' shifts.", "A plate's most nearly longitudinal thickness vibration has a coupling k² of under 0.1%, however the plate is cut. A shear thickness vibration's k² is under 0.1% in any cut.", "In a film that its substrate holds in the plane, the transverse coefficient e₃₁,f, which is the charge on its faces for a stretch in the plane, is up to 0.04 C/m² in size, with the film's normal along (x, y, z) = (0.27, 0.96, 0.07). The harvesting figure e₃₁,f²/ε is under 0.1 GPa.", "In size, the largest longitudinal d is 0.7 pC/N, along (x, y, z) = (0.68, 0.45, 0.58). The largest voltage coefficient g of a plate with electrodes on its faces, which is d over the free crystal's permittivity, both along its normal, is 7.2 mV m/N, along (x, y, z) = (0.68, 0.45, 0.58). The largest shear coefficient of any cut is 1.2 pC/N in size, with the field along (x, y, z) = (0.24, 0.97, 0.00), and the shear in the plane normal to the field. The crystal isn't polar, so an equal pressure on all sides gives no polarisation.", "No total e here reaches 0.1 C/m², and two programs' values can differ by 0.02 C/m², so e and the figures that follow from it are rough.", "A comparison in PBEsol, with a U of 3.9 eV on Mn, without dispersion forces, on the crystal relaxed again, gave no result. One of its runs stopped before its end. That relaxation, and any run in PBEsol with phonons or Berry phases, count in this record's times, but not in its values.", "The remaining notes are on the crystal's structure and ground state.", "The ground state's band edges weren't searched for again with spin–orbit coupling, so its gap with that may be too wide."]}, "run_times": {"this_property": ["r²SCAN+rVV10 finite-difference Γ-point phonons with their ground state (20 atoms, 24 k-points, spin-polarised): 6.9 min on 16 vCPUs (Intel Xeon).", "r²SCAN+rVV10 single point with Berry-phase polarisation, 22 runs (20 atoms, spin-polarised): from 15 s to 2.6 min (both of those: 45 k-points) on 16 vCPUs, summing to 20 min.", "HSE06 single point (20 atoms, 8 k-points, spin-polarised): 35 s on 16 vCPUs (AMD EPYC).", "HSE06 DFPT permittivity and Born charges with their ground state (20 atoms, 8 k-points, spin-polarised): 16 min on 32 vCPUs (AMD EPYC).", "PBEsol+U single point (20 atoms, 16 k-points, spin-polarised): 22 s on 4 vCPUs (AMD EPYC).", "PBEsol+U single point, 2 runs (20 atoms, 72 k-points, spin-polarised): 13 to 18 s each on 16 vCPUs.", "PBEsol+U single point with band energies, 4 runs (20 atoms, 72 k-points, spin-polarised): from 12 s (bands at 3 k-points) to 31 s (bands at 38 k-points) on 16 vCPUs (AMD EPYC), summing to 82 s.", "PBEsol+U DFPT permittivity and Born charges with their ground state (20 atoms, 8 k-points, spin-polarised): 4.5 min on 16 vCPUs (Intel Xeon).", "PBEsol+U DFPT permittivity and Born charges with their ground state (20 atoms, 54 k-points, 128-point k-mesh for the density and further k-points of its own for the field's response, spin-polarised): 3.3 min on 32 vCPUs (Intel Xeon).", "PBEsol+U relaxation (20 atoms, 16 k-points, spin-polarised, 5 steps): 9 s on 16 vCPUs (AMD EPYC).", "PBEsol+U DFPT Γ-point phonons, permittivity and Born charges with their ground state, unfinished (20 atoms, 54 k-points, spin-polarised): 75 min on 16 vCPUs (Intel Xeon).", "Together these used 39 vCPU-hours."]}}